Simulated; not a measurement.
{"formula": "Fe3Co4Al", "space_group": "P4/mmm", "property": "thermal expansion", "method": {"name": "the quasi-harmonic approximation to first order (Grüneisen's relation), by finite displacements in r²SCAN", "program": "The DFT code for the forces and stresses, with our own scripts for the phonons and their sums", "known_error": "In our test of r²SCAN on 24 metals, mostly elements, the mean coefficient near 300 K was typically 10% from the measured one, and nine in ten were within 27%, while along an axis r²SCAN and PBEsol differed by up to 7 × 10⁻⁶/K in seven metals, and by 17 in a layered one."}, "notes": ["The phonons are frozen waves at one special wavevector, in a supercell of 16 atoms, with the crystal pulled and pushed by up to 0.8%.", "The modes and the stiffness are kept as at 0 K, so above 300 K a real crystal's coefficient usually rises further than these do.", "The full quasi-harmonic approximation, which lets the crystal soften as it swells and here, as a simplification, takes each frequency as a straight line in the strain, is no surer than the first order.", "In our test, a finer set of wavevectors typically moved the Grüneisen parameter of a group of modes by under 0.1, but by up to 0.4, and its mean frequency by up to 6%.", "The listed modes are at the volume of 0 K, and their Grüneisen parameters are for pressure from all sides. A single mode's is less sure than a group's, above all at a low frequency.", "In a metal the axes are much less sure than their mean.", "Left out are defects, melting and other changes of phase, and any anharmonicity beyond the modes' shift with strain.", "The spins are held in their order of 0 K at every temperature, so the change of volume as that order is lost, as in Invar, is left out too, as is their heat capacity.", "In our test the first-order coefficient in plain r²SCAN was 15% too low for Ti, and 11% for Cu.", "Heat's excitation of an ion's low-lying d or f levels isn't calculated, so where such levels are unequally filled the axes can be far off.", "In our test of r²SCAN on magnetic metals, the mean coefficient was 1% too high for Fe, 18% too high for Co, 19% too low for Ni (against values from memory), and 2.4 times the measured one for Cr, which is near its Néel point.", "A mean coefficient is over the directions, and at one temperature unless a range is named. The bulk moduli are Reuss's bound. Those at 0 and 300 K are the static lattice's at those temperatures' volumes, so they have only the softening that comes from swelling. The modes are grouped by frequency, and their Grüneisen parameters are weighted by heat capacity. Those, the thermal pressures and any compliances are at the volume of 0 K with zero-point motion, and the mean coefficient is the thermal pressure over three times the modulus there.", "The remaining notes are on the crystal's structure and ground state.", "r²SCAN can give a metal moments that are too large, or that the real one lacks, and can choose the wrong order."], "values": {"mean_linear_expansion_at_300_K_1e-6_per_K": 8.5, "expansion_by_axis_at_300_K_1e-6_per_K": {"a": 8.4, "b": 8.4, "c": 8.7}, "thermal_pressure_by_axis_at_300_K_MPa_per_K": {"a": 5.0, "b": 5.0, "c": 5.0}, "compliances_at_0_K_per_TPa": {"S11 + S12": 3.09, "S13": -1.44, "S33": 4.62}, "mean_linear_expansion_by_temperature_1e-6_per_K": {"100 K": 3.7, "200 K": 7.4, "300 K": 8.5, "400 K": 8.9, "500 K": 9.2, "700 K": 9.3, "1000 K": 9.4, "1300 K": 9.4}, "mean_linear_expansion_from_300_to_1000_K_1e-6_per_K": 9.2, "fully_quasi_harmonic_expansion_at_300_K_1e-6_per_K": 8.8, "mean_gruneisen_parameter_at_300_K": 1.57, "mean_frequency_by_third_of_the_modes_cm-1": {"lowest": 176, "middle": 252, "highest": 305}, "gruneisen_parameter_by_third_of_the_modes": {"lowest": 1.3, "middle": 1.7, "highest": 1.8}, "part_of_mean_expansion_by_third_of_the_modes_1e-6_per_K": {"lowest": 2.5, "middle": 3.0, "highest": 3.0}, "thermal_pressure_at_300_K_MPa_per_K": 5.0, "zero_point_swelling_percent_of_volume": 0.52, "volume_at_300_K_Å3_per_atom": 11.55, "density_at_300_K_g_per_cm3": 7.73, "static_bulk_modulus_GPa": 202, "bulk_modulus_at_0_K_GPa": 198, "bulk_modulus_at_300_K_GPa": 194, "heat_capacity_at_constant_pressure_at_300_K_J_per_K_mol_atoms": 22.6, "specific_heat_at_300_K_J_per_g_K": 0.42, "electrons_part_of_heat_capacity_J_per_K_mol_atoms": 0.1, "calculated_wavevectors": [{"at": "R", "modes_as_cm-1_and_gruneisen_parameter": [[166, 1.4], [168, 1.4], [168, 1.4], [171, 1.29], [177, 1.28], [180, 1.25], [188, 1.3], [192, 1.31], [235, 1.41], [239, 1.42], [240, 1.49], [253, 1.25], [256, 1.78], [259, 2.26], [262, 1.8], [272, 1.91], [277, 1.88], [278, 1.7], [280, 1.89], [280, 1.71], [281, 1.91], [341, 1.73], [351, 1.75], [352, 1.75]]}]}, "structure": {"cell": {"a": 4.013, "c": 5.683}, "sites": [["Fe", "1a", 0, 0, 0], ["Fe", "1b", 0, 0, 0.5], ["Fe", "1c", 0.5, 0.5, 0], ["Co", "4i", 0, 0.5, 0.2445], ["Al", "1d", 0.5, 0.5, 0.5]], "relaxed_in": "r²SCAN", "starting_structure": "a calculated one from the Alexandria database"}, "ground_state": {"method": "r²SCAN", "program": "dft", "energy_above_hull_meV_per_atom": 0, "magnetic_order": "ferromagnetic"}, "notes_on_the_results": {"notes": ["The wavevectors were chosen by the learned potential PET-OMat, which gives 7.9 × 10⁻⁶/K for the mean coefficient at 300 K, on a structure that the potential relaxed and DFT didn't. In our tests such a set typically missed a denser one's mean coefficient by 1%, and one time in ten by 4%, and an axis by three times as much.", "No mode at these wavevectors has a negative Grüneisen parameter.", "In DFT the crystal has no imaginary mode at the wavevectors that were calculated for these numbers, near the volume that zero-point motion gives it. The electrons are smeared by 0.25 eV, which can hide an instability that comes from states near the Fermi level. The crystal is stable throughout the zone in the learned potential PET-OMat, on a structure that the potential relaxed and DFT didn't.", "A separate calculation of its harmonic spectrum, by frozen waves, found no imaginary mode at its own wavevectors."]}, "run_times": {"this_property": ["The learned potential PET-OMat, relaxation, and quasi-harmonic phonons in supercells (8-atom unit cell): 97 s on 4 vCPUs (AMD EPYC).", "r²SCAN single point, 12 runs (8 atoms, 864 k-points, spin-polarised): 31 s to 1.9 min each on 4 vCPUs, summing to 11 min.", "r²SCAN single point, 16 runs (16 atoms, 128 k-points, spin-polarised): 28 to 74 s each on 16 vCPUs (Intel Xeon), summing to 14 min.", "Together these used 4.6 vCPU-hours."]}}